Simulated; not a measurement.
{"formula": "Ca2RhO4", "space_group": "Cmmm", "property": "orbital make-up of the electronic states", "method": {"name": "r²SCAN, with Löwdin's projections of the states", "program": "our DFT code", "known_error": "In our tests on 61 crystals, our DFT code and VASP agreed within 0.05 eV on a centre and 1 point on a share nine times in ten, but another choice of orbitals often changes a share by 10 to 60% of itself, and typically moves a centre by 0.1 eV, or by 0.3 for an early metal's d and 0.7 for a metal's p."}, "notes": ["Our DFT code projects the states on free atoms' orbitals, made orthogonal by Löwdin's method, and our own script averages over energy, so counts and shares are approximate.", "A shell's centre is the mean energy of the middle 80% of its filled states, over all its element's atoms, and its marks are the means around their 10% and 90% points. Its count includes its share of the bonds, so a formally empty shell has one too.", "What a shell has below the lowest energy that is counted, as in the 2s bands of N, O and F, is left out, so its count can be short.", "Energies are from the Fermi level, and states are counted down to −12 eV. A shell may have gaps between its marks, so its centre is a mean and needn't be a level. Weight in a distant band can pull a mark far out, and the centre too.", "Densities of states are of both spins, and are converged to about 5%, except beside narrow peaks and in dips. Those at the Fermi level are averaged over about 0.1 eV, so beside a steep edge they take in its tail.", "The rest of the states lies in shells that aren't named, such as most elements' outer s, or in no orbital, as between the atoms. Most metals' empty p shells aren't projected on, so their neighbours' counts and shares take in part of that weight.", "The empty d shell of Ca is projected on for the shares, and not for the counts.", "The d shell of Ca is wide enough to take in part of the neighbours' states, so its weight at the Fermi level can be too high.", "The remaining notes are on the crystal's structure and ground state.", "Without a U, r²SCAN can turn an insulating oxide or halide with moments into a metal.", "r²SCAN can give a metal moments that are too large, or that the real one lacks, and can choose the wrong order."], "caution": "The crystal's structure or ground state is in some doubt; see the notes after the results.", "values": {"filled_shells": {"Rh 4d": {"electrons_per_atom": 7.0, "centre_eV": -3.23, "lower_mark_eV": -5.8, "upper_mark_eV": -0.4}, "O 2p": {"electrons_per_atom": 5.1, "centre_eV": -3.13, "lower_mark_eV": -5.3, "upper_mark_eV": -1.3}}, "states_at_the_fermi_level_per_eV_per_atom": 0.16, "mean_states_per_eV_per_atom_in_ranges_from_the_fermi_level": {"−1.5 to 0 eV": 0.46, "−0.3 to 0 eV": 0.34, "0 to 0.3 eV": 0.24, "0 to 1.5 eV": 0.095}, "shares_at_the_fermi_level_percent": {"Rh 4d": 57, "O 2p": 38, "Ca 3d": 2, "the rest": 3}, "states_at_the_fermi_level_per_eV_per_atom_of_its_element": {"Ca 3d": 0.01, "Rh 4d": 0.65, "O 2p": 0.11}}, "structure": {"cell": {"a": 6.779, "b": 9.112, "c": 3.199}, "sites": [["Ca", "4e", 0.25, 0.25, 0], ["Rh", "2c", 0.5, 0, 0.5], ["O", "4g", 0.3151, 0, 0], ["O", "4j", 0, 0.2772, 0.5]], "relaxed_in": "r²SCAN", "starting_structure": "a calculated one from the Open Quantum Materials Database"}, "ground_state": {"method": "r²SCAN", "program": "our DFT code", "energy_above_hull_meV_per_atom": 25, "magnetic_order": "antiferromagnetic", "kind_of_order_is_decided_in_this_method": false}, "notes_on_the_results": {"notes": ["Within 1.5 eV of the Fermi level the density of states, per eV and atom and averaged over about 0.1 eV, is highest (0.74) at −0.90 eV. It stays above half of that from −1.08 to −0.12 eV. Within 1.5 eV of the Fermi level it is lowest (0.000) at +1.25 eV.", "The remaining notes are on the crystal's structure and ground state.", "The magnetic order is undecided, since the lowest states are too close to rank with confidence.", "The ground state leaves out spin–orbit coupling, which is strong on Rh, and can change or remove the moments, and with them the order and any gap."]}, "run_times": {"this_property": ["Our DFT code, r²SCAN single point with density of states, 2 runs (14 atoms, 308 k-points, 1,512-point k-mesh for the density of states, spin-polarised): 71 to 93 s each on 16 vCPUs (AMD EPYC).", "Of these, the runs added for the analysis of the shells (methods run: r²SCAN) used 25 vCPU-minutes.", "Of these, the runs added for the analysis of the Fermi level (methods run: r²SCAN) used 19 vCPU-minutes.", "A calculation may also rest on runs that weren't added for it."]}}